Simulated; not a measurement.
{"property": "binding energies and charge levels of a defect pair", "host": "bulk 2H-WS₂", "formula": "WS2", "space_group": "P6_3/mmc", "defect": "Ta on a site of W next to an interstitial H", "symbol": "Ta_W–H_i", "method": "The defects' values and the gaps are calculated by DFT, and not measured. The main ones are the hybrid HSE06's, with r²SCAN's beside them where those were obtained. The program is the DFT code, a plane-wave PAW code, at 420 eV, with one mean-value k-point in each supercell. In every functional the cell is held at the measured lattice, and the host's sites and the distances between them are r²SCAN's. At each charge r²SCAN relaxed many starts in the small cell (sites, bonds made or broken, spins and random moves), and the best of those in the main cell. HSE06 then relaxed the best few at the charges that might be stable, with further starts where a carrier might settle on one atom. Charged cells have Kumagai and Oba's correction (Phys. Rev. B 89, 195205), by our own code, with the static permittivity. Band edges are the perfect crystal's in the same functional, a hybrid's from a coarse mesh plus r²SCAN's change to a fine one, and they aren't shifted to the measured gap. A hybrid's band edges have the atoms where its own relaxed perfect supercell has them. As a check of the size, r²SCAN's lowest structures were relaxed again in the large cell. There is no spin–orbit coupling, dispersion term or vibrational energy. Each run's spin is collinear and fixed. Open shells with no net spin were tried only on dangling bonds in a covalent crystal, or where some moments had turned over by themselves. Holes on separate anions were mostly tried only with parallel spins, so their net spin is undecided.", "known_error": "Against 60 measured levels of pairs, most of them in Si and none a deep one in an oxide, this method's HSE06 missed by 0.09 eV on average and by at most 0.42, so close levels or spins may be in the wrong order, and 14 of the 60 came out metastable or at or beyond a band's edge. Against 18 measured binding energies HSE06 missed by 0.21 eV on average and by at most 0.74, nearly always binding too strongly. Other functionals' values weren't checked against measurements. Levels in wide-gap oxides and nitrides are probably less sure, since they move with the share of exact exchange. The large cell moved about 95% of r²SCAN's levels and bindings by 0.09 eV or less, though it tends to move a layered host's further. Searching 61 defects again, with three times the random moves, found a lower state in HSE06 for 5 of them, by 0.2 to 0.5 eV, and at 7 of 183 stable charges.", "definitions": "The two parts are nearest neighbours of their kinds of site, and an interstitial lies beside its partner or on an atom beside it. A binding energy is the separate parts' energy less the pair's, so it's positive where they attract. At a fixed charge the parts share it in the cheapest way that their counted states allow, which may leave a hole (h⁺) or an electron (e⁻) to the crystal. At a given Fermi level each has its own stable charge, and electrons come and go at that level. A neutral defect is the lowest of its neutral state and its charged ones with their carriers given to the crystal, at the band's edge or self-trapped. Each charge has the lowest sites, shape and spin that were found for it, so a level may join states on unlike sites. Levels are thermodynamic. Stable charges, structures and unlabelled values are HSE06's. A level at or just beyond an edge is of a localised state, and may lie inside the real gap, above all where HSE06's is too narrow. Another functional's values are for the same charges, from its own valence band, and may lie outside its own gap. They're left out where no such state was obtained in it, or its lowest isn't counted. A state isn't counted if a carrier has over 30% of its weight spread on the far half of the atoms, so shallow, hydrogen-like levels are missing, and such a donor or acceptor shows as charged across the gap. Nor is one in which the host breaks down at an extreme charge, by joining its anions with more holes than the parts bring or by further atoms leaving their sites, though most that have a milder charge's shape do count, as do most pairs with v_O at +2. Such states weren't searched in full. A state's energy is its cell's less the perfect cell's, with its electrons exchanged at the valence band's top and no reservoir for its atoms. Its nearest atoms are in Å from its middle. An atom's moment is the spin in its share of the cell, which can be a neighbour's dangling bond's. A small v is a vacancy.", "notes_with_values_in_HSE06_unless_they_name_another_method": [], "band_gap_eV": {"HSE06": 1.52, "r2SCAN": 1.09}, "binding_energies": {"at_fixed_charge": [{"reaction": "Ta_W(-1) + H_i(+1) → Ta_W–H_i(0)", "binding_eV": {"HSE06": 0.81, "r2SCAN": 0.79, "r2SCAN_in_the_large_cell": 0.74}}], "by_fermi_level_in_HSE06": [{"fermi_level": "the valence band's top", "reaction": "Ta_W(-1) + H_i(+1) → Ta_W–H_i(0)", "binding_eV": {"HSE06": 0.81}}, {"fermi_level": "mid-gap", "reaction": "Ta_W(-1) + H_i(+1) → Ta_W–H_i(0)", "binding_eV": {"HSE06": 0.81}}, {"fermi_level": "the conduction band's bottom", "reaction": "Ta_W(-1) + H_i(-1) → Ta_W–H_i(0) + 2 e⁻", "binding_eV": {"HSE06": -0.08}}], "between_neutral_defects_in_HSE06": {"binding_eV": {"HSE06": 1.81}, "with_their_carriers_in_the_crystal": ["Ta_W(-1)"]}}, "stable_charges_in_HSE06": [0], "charge_transition_levels": [], "parts_alone": {"Ta_W": {"stable_charges_in_HSE06": [-1], "charge_transition_levels": []}, "H_i": {"stable_charges_in_HSE06": [1, 0, -1], "charge_transition_levels": [{"transition": "(+1/0)", "above_valence_band_eV": {"HSE06": 0.99, "r2SCAN": 0.81, "r2SCAN_in_the_large_cell": 0.83}, "below_conduction_band_in_HSE06_eV": 0.52}, {"transition": "(0/-1)", "above_valence_band_eV": {"HSE06": 1.15, "r2SCAN": 0.89, "r2SCAN_in_the_large_cell": 0.88}, "below_conduction_band_in_HSE06_eV": 0.37}]}}, "states": [{"method": "HSE06", "charge": 0, "stable_for_fermi_levels_eV": [0.0, 1.52], "net_spin_μB": 0, "structure": "One H lies between the sites, with 2 W at 1.83 to 1.84 Å and 1 Ta at 1.91 Å. One Ta lies on a 6-fold site of W, with 1 H at 1.91 Å and 6 S at 2.41 to 2.46 Å. Those two atoms are 1.91 Å apart.", "energy_eV": {"HSE06": 436.515}, "of_which_Kumagai_Oba_correction_eV": 0, "nearest_atoms": ["H 0.00 0.96 0.00", "Ta 0.00 -0.96 0.00", "W -1.61 1.84 0.00", "W 1.61 1.84 0.00", "S 0.00 2.77 1.56", "S 0.00 2.76 -1.57", "S 0.00 -2.78 1.57", "S 0.00 -2.78 -1.58", "S 1.63 0.00 1.58", "S -1.63 0.00 1.58", "S 1.63 0.00 -1.58", "S -1.63 0.00 -1.58", "W 1.59 -3.66 0.00", "W -1.59 -3.66 0.00", "W 3.18 -0.92 0.00", "W -3.18 -0.93 0.00"], "next_state_found": {"method": "HSE06", "higher_by_eV": {"HSE06": 0.29}, "net_spin_μB": 0, "structure": "One Ta lies on a 6-fold site of W, with 6 S at 2.41 to 2.44 Å. One H lies between the sites, with 1 S at 1.36 Å. Those two atoms are 3.52 Å apart."}}, {"method": "HSE06", "charge": -1, "stable_for_fermi_levels_eV": null, "net_spin_μB": 1, "structure": "One H lies between the sites, with 1 S at 1.41 Å. One Ta lies on a 6-fold site of W, with 6 S at 2.43 to 2.46 Å and 1 H at 3.12 Å. Those two atoms are 3.12 Å apart. Its largest moments, in μB, are 0.49 on W, 0.17 on H and 0.12 on S.", "energy_eV": {"HSE06": 438.322}, "of_which_Kumagai_Oba_correction_eV": 0.144}, {"method": "HSE06", "charge": -2, "stable_for_fermi_levels_eV": null, "net_spin_μB": 0, "structure": "One H lies between the sites, with 1 S at 1.46 Å. One Ta lies on a 6-fold site of W, with 6 S at 2.43 to 2.46 Å, 1 H at 3.11 Å and 1 W at 3.12 Å. Those two atoms are 3.11 Å apart.", "energy_eV": {"HSE06": 439.935}, "of_which_Kumagai_Oba_correction_eV": 0.542}], "search": {"charges_tried": [-4, -3, -2, -1, 0, 1, 2], "r2SCAN_relaxations_in_the_small_cell": 373, "r2SCAN_relaxations_in_the_main_cell": 22, "HSE06_relaxations": 8}, "host_crystal": {"lattice": "measured (Schutte et al., Journal of Solid State Chemistry, 1987, doi:10.1016/0022-4596(87)90057-0), with the atoms relaxed in r²SCAN", "primitive_cell_Å": ["3.1530 0.0000 0.0000", "-1.5765 2.7306 0.0000", "0.0000 0.0000 12.3230"], "atoms_Å": ["W 0.0000 1.8204 3.0808", "W 1.5765 0.9102 9.2423", "S 0.0000 1.8204 7.6779", "S 1.5765 0.9102 4.6451", "S 1.5765 0.9102 1.5164", "S 0.0000 1.8204 10.8066"], "static_permittivity_in_r2SCAN_xx_yy_zz": [13.4, 13.4, 5.8], "supercells": {"small": {"atoms": 72, "nearest_image_Å": 10.9}, "main": {"atoms": 120, "nearest_image_Å": 12.6, "matrix": [[0, -4, 0], [1, 0, 1], [-5, -3, 0]], "k_point": [0.23, 0.27, 0.25]}, "large": {"atoms": 240, "nearest_image_Å": 17.6}}}, "run_times": ["search of many r²SCAN relaxations, four at a time, in the small cell, 11 runs (72 to 73 atoms): 791 to 2,392 s each on 16 vCPUs (AMD EPYC).", "r²SCAN relaxation, in the main cell, 23 runs: 48 to 166 s each on 8 vCPUs (AMD EPYC, Intel Xeon).", "HSE06 band edges, in the primitive cell (6 atoms): 13 s on 32 vCPUs (AMD EPYC).", "r²SCAN band edges, in the primitive cell, 2 runs (6 atoms): 6 to 11 s each on 32 vCPUs (AMD EPYC).", "HSE06 relaxation, in the main cell, 9 runs: 6 to 19 s each on one H100.", "r²SCAN relaxation, in the large cell, 2 runs: 4 to 5 s each on one H100.", "HSE06 band edges, in the primitive cell (6 atoms): 84 s on 16 vCPUs (Intel Xeon)."]}